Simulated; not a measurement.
{"formula": "Na6Si3OS8", "space_group": "P2_1/c", "property": "relaxed structure and ground state", "method": {"name": "PBE", "program": "VASP 6.6.1", "in_general": "The crystal is relaxed with density functional theory in VASP, a plane-wave PAW code, using PBE, a GGA functional, with spin. DFT starts from a learned potential's guess (PET-MAD or PET-OMat) where that lies near the starting structure, and from the starting structure too where the guess goes far. A few collinear magnetic orders are tried wherever a moment survives, and the relaxation keeps the starting symmetry unless such an order lowers it. All this is at 0 K, for perfectly ordered crystals, without zero-point energy, spin–orbit coupling, a Hubbard U or long-range dispersion forces. VASP gives the energies, forces and stresses, and our own optimiser moves the atoms and the cell, with the stress corrected for the finite cutoff."}, "structure": {"cell": {"a": 6.882, "b": 14.483, "c": 17.736, "beta": 111.46}, "sites": [["Na", "4e", 0.0114, 0.0749, 0.0849], ["Na", "4e", 0.0786, 0.6544, 0.8666], ["Na", "4e", 0.0959, 0.1858, 0.3206], ["Na", "4e", 0.2677, 0.0627, 0.5254], ["Na", "4e", 0.349, 0.4987, 0.2916], ["Na", "4e", 0.4607, 0.1759, 0.9877], ["Si", "4e", 0.1853, 0.6473, 0.6489], ["Si", "4e", 0.3012, 0.6423, 0.1235], ["Si", "4e", 0.4973, 0.2321, 0.1791], ["O", "4e", 0.1813, 0.7407, 0.1269], ["S", "4e", 0.0877, 0.5374, 0.1239], ["S", "4e", 0.1091, 0.1182, 0.8474], ["S", "4e", 0.2206, 0.2474, 0.0783], ["S", "4e", 0.2455, 0.674, 0.3419], ["S", "4e", 0.287, 0.5632, 0.5742], ["S", "4e", 0.4199, 0.1417, 0.2636], ["S", "4e", 0.4129, 0.6336, 0.0288], ["S", "4e", 0.4218, 0.6299, 0.7719]], "relaxed_in": "PBE", "starting_structure": "a measured one from the Crystallography Open Database", "before_relaxation": {"space_group": "P2_1/c", "cell": {"a": 6.801, "b": 14.341, "c": 17.514, "beta": 112.29}, "sites": [["Na", "4e", 0.0116, 0.0765, 0.0881], ["Na", "4e", 0.0699, 0.6512, 0.8616], ["Na", "4e", 0.1075, 0.186, 0.327], ["Na", "4e", 0.2742, 0.0625, 0.5278], ["Na", "4e", 0.3455, 0.5009, 0.2918], ["Na", "4e", 0.4573, 0.1704, 0.9873], ["Si", "4e", 0.1939, 0.6462, 0.6509], ["Si", "4e", 0.3045, 0.6436, 0.1243], ["Si", "4e", 0.4916, 0.2331, 0.1772], ["O", "4e", 0.186, 0.7423, 0.1277], ["S", "4e", 0.0889, 0.539, 0.1229], ["S", "4e", 0.0972, 0.1156, 0.8424], ["S", "4e", 0.2138, 0.2475, 0.0738], ["S", "4e", 0.2456, 0.6774, 0.3407], ["S", "4e", 0.2883, 0.5613, 0.5746], ["S", "4e", 0.4139, 0.1415, 0.2609], ["S", "4e", 0.4199, 0.6358, 0.0308], ["S", "4e", 0.4365, 0.6293, 0.7738]]}}, "values": {"volume_Å3_per_atom": 22.85, "density_g_per_cm3": 2.0, "formation_energy_eV_per_atom": -1.202, "band_gap_eV": 3.33, "least_direct_gap_eV": 3.42, "magnetic_order": "none"}, "measured": ["The calculation began from the structure of COD 7044187 (Wu et al., Dalton Trans., 2017, doi:10.1039/C7DT03125D)."], "notes_on_the_results": {"notes": ["Relaxed Na₆Si₃OS₈: space group P2_1/c, 72 atoms in the primitive cell, 22.85 Å³ per atom, 2.00 g/cm³", "Neighbours: Na1 has 6 S at 2.81 to 3.52 Å and 1 Si at 3.48 Å [NaS₆ octahedron, uneven bonds, angles 64 to 105°]. Na2 has 6 S at 2.84 to 3.57 Å [1 more S at 4.22 Å]. Na3 has 1 O at 2.54 Å, 5 S (4 at 2.84 to 2.98 and 1 at 3.54 Å) and 2 Si at 3.26 and 3.29 Å. Na4 has 6 S (5 at 2.88 to 3.01 and 1 at 3.58 Å) and 1 Si at 3.41 Å. Na5 has 6 S at 2.79 to 2.99 Å [NaS₆ octahedron, angles 72 to 105°]. Na6 has 5 S at 2.88 to 2.96 Å [distorted NaS₅ square pyramid]. Si1 and Si2 have 1 O at 1.66 to 1.67 Å and 3 S at 2.09 to 2.21 Å [SiOS₃ tetrahedron, angles 104 to 117°]. Si3 has 4 S at 2.09 to 2.20 Å [SiS₄ tetrahedron, angles 105 to 117°]. O has 2 Si at 1.66 and 1.67 Å (152° apart) and 1 Na at 2.54 Å. S1 and S4 have 1 Si at 2.11 to 2.12 Å and 5 Na at 2.84 to 3.03 Å. S2 has 1 Si at 2.09 Å and 5 Na (3 at 2.79 to 2.89 and 2 at 3.27 to 3.57 Å). S3 and S5 have 1 Si at 2.09 to 2.10 Å and 4 Na at 2.81 to 2.96 Å. S6 has 2 Si at 2.20 and 2.21 Å (106° apart) and 3 Na (1 at 2.84, 1 at 2.99 and 1 at 3.52 Å). S7 has 1 Si at 2.09 Å and 5 Na (4 at 2.89 to 3.01 and 1 at 3.54 Å). S8 has 2 Si at 2.17 and 2.21 Å (106° apart) and 3 Na (1 at 2.92, 1 at 3.38 and 1 at 3.58 Å). The shortest Si–Si distance is 3.22 Å and Na–Na 3.67 Å.", "Formation energy: −1.202 eV per atom, from bcc Na (space group Im-3m), Si (space group Fd-3m), O₂ molecules and orthorhombic S₈ (space group Fddd).", "Magnetism: no moments survive from a start with parallel spins.", "Band gap (PBE): 3.33 eV, indirect, from the zone-boundary point k = (0.5, 0, 0) to Γ. The least direct gap is 3.42 eV, at Γ. Here k is in the reciprocal axes of the conventional cell."]}, "run_times": {"this_calculation": ["The learned potential PET-MAD, first guess at the structure, which DFT may not use (72 atoms): 26 s on 4 vCPUs (AMD EPYC).", "VASP, PBE single point, 2 runs (72 atoms): 5.0 min (4 k-points, spin-polarised, light settings) and 9.8 min (12 k-points) on 32 vCPUs (Intel Xeon).", "The learned potential PET-OMat, finite-difference Hessian to precondition DFT's relaxation (72 atoms): 35 s on 4 vCPUs (AMD EPYC).", "VASP, PBE relaxation (72 atoms, 4 k-points, 4 steps): 11 min on 32 vCPUs (Intel Xeon).", "VASP, PBE single point with band energies (72 atoms, 8 k-points, bands at 52 k-points): 31 min on 32 vCPUs (Intel Xeon).", "Together these used 31 vCPU-hours."]}}